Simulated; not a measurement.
{"formula": "Na2H2P2O6·6H2O", "space_group": "C2/c", "property": "band gap under pressure", "method": {"name": "r²SCAN+rVV10, from cells of slightly less and more volume with the shape and atoms relaxed, at 0 K", "program": "dft", "known_error": "In our tests of r²SCAN on nine mostly stiff crystals without moments, the gap's dE/d ln V was on average 1.0 eV from the measured one and its dE/dP 7 meV per GPa, though a soft crystal's error per GPa can be many times that."}, "notes": ["Its molecules, chains or layers are only weakly bound to one another, so the modulus, and any slope per GPa, is rough.", "The remaining notes are on the crystal's structure and ground state.", "The gap in r²SCAN+rVV10 is typically 20 to 30% too narrow, by our tests."], "values": {"gap_slope_with_pressure_meV_per_GPa": 109, "gap_slope_with_log_volume_eV": -3.63, "least_direct_gap_slope_with_log_volume_eV": -3.64, "hydrostatic_bulk_modulus_GPa": 33.4}, "structure": {"cell": {"a": 13.874, "b": 6.867, "c": 12.39, "beta": 115.31}, "sites": [["Na", "8f", 0.2389, 0.1174, 0.2367], ["H", "8f", 0.0076, 0.0206, 0.8886], ["H", "8f", 0.0281, 0.321, 0.6405], ["H", "8f", 0.0615, 0.1567, 1.0005], ["H", "8f", 0.1684, 0.223, 0.5456], ["H", "8f", 0.1744, 0.1321, 0.8981], ["H", "8f", 0.2064, 0.4284, 0.0499], ["H", "8f", 0.2197, 0.3718, 0.4046], ["P", "8f", 0.002, 0.3707, 0.1625], ["O", "8f", 0.0458, 0.1459, 0.9157], ["O", "8f", 0.0599, 0.1927, 0.1485], ["O", "8f", 0.0731, 0.4436, 0.6718], ["O", "8f", 0.11, 0.4007, 0.4329], ["O", "8f", 0.2175, 0.1438, 0.612], ["O", "8f", 0.2357, 0.1247, 0.8791]], "relaxed_in": "r²SCAN+rVV10", "starting_structure": "a measured one from the Crystallography Open Database"}, "ground_state": {"method": "r²SCAN+rVV10", "program": "dft", "energy_above_hull_meV_per_atom": 22, "band_gap_eV": 5.71, "magnetic_order": "none"}, "notes_on_the_results": {"notes": ["With 2% less and more volume (steps of 0.02 in ln V), and the shape and atoms relaxed, the pressure changes by +0.71 and −0.63 GPa, which is a bulk modulus of 33.4 GPa. Each 1% of volume changes a by 0.30%, b by 0.32% and c by 0.40%, and the angles too.", "The r²SCAN+rVV10 gap changes by +72 meV when squeezed and by −73 meV when stretched, so dE/d ln V is −3.63 eV and dE/dP is 108.8 meV per GPa.", "The least direct gap changes by +72 meV when squeezed and by −73 meV when stretched, so its dE/d ln V is −3.64 eV and its dE/dP is 109.2 meV per GPa.", "The remaining notes are on the crystal's structure and ground state.", "Its volume ends 5% smaller than in the measured structure from which it began. The calculation leaves out thermal and zero-point expansion."]}, "run_times": {"this_property": ["r²SCAN+rVV10 relaxation in a fixed cell, 7 runs (60 atoms, 81 k-points): from 18 s (1 step) to 65 s (8 steps) on 16 vCPUs (AMD EPYC), summing to 5.0 min.", "r²SCAN+rVV10 single point with band energies, 3 runs (60 atoms, 25 k-points, bands at 33 k-points): 14 to 20 s each on 16 vCPUs (AMD EPYC), summing to 50 s.", "Together these used 94 vCPU-minutes."]}}